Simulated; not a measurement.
{"formula": "GaZr4N2S", "space_group": "P-6m2", "property": "electric field gradients and quadrupole couplings", "method": {"name": "r²SCAN", "program": "dft", "known_error": "In our tests on 74 crystals, 83 quadrupole couplings of various elements lay typically 10% from the measured ones, and within 25% four times in five, though small ones can be far off."}, "notes": ["The gradients are for atoms at rest. Vzz is the tensor's principal value of largest size. A coupling is the size of eQVzz/h, for the isotope's tabulated quadrupole moment Q (Stone, IAEA, INDC(NDS)-0833, 2021). A site's number counts its element's sites in the structure's order.", "At Zr1, Zr2, N and S, a coarser mesh of k-points may change the gradient by up to a quarter, or by 0.04 × 10²¹ V/m² where it is small."], "structure": {"cell": {"a": 3.329, "c": 12.955}, "sites": [["Ga", "1a", 0, 0, 0], ["Zr", "2g", 0, 0, 0.3595], ["Zr", "2h", "1/3", "2/3", 0.17], ["N", "2i", "2/3", "1/3", 0.2622], ["S", "1d", "1/3", "2/3", 0.5]], "relaxed_in": "r²SCAN", "starting_structure": "a calculated one from the Open Quantum Materials Database"}, "values": {"sites": {"Ga": {"Vzz_1e21_V_per_m2": -16.0, "asymmetry": 0.0, "Vzz_axis": "along c", "isotope": "69Ga", "quadrupole_coupling_size_MHz": 66.1, "highest_NQR_line_MHz": 33.1}, "Zr1": {"Vzz_1e21_V_per_m2": -0.06, "asymmetry": 0.0, "isotope": "91Zr", "quadrupole_coupling_size_MHz": 0.262, "highest_NQR_line_MHz": 0.079}, "Zr2": {"Vzz_1e21_V_per_m2": 2.07, "asymmetry": 0.0, "isotope": "91Zr", "quadrupole_coupling_size_MHz": 8.82, "highest_NQR_line_MHz": 2.65}, "N": {"Vzz_1e21_V_per_m2": 0.07, "asymmetry": 0.0, "isotope": "14N", "quadrupole_coupling_size_MHz": 0.036, "highest_NQR_line_MHz": 0.027}, "S": {"Vzz_1e21_V_per_m2": 4.06, "asymmetry": 0.0, "isotope": "33S", "quadrupole_coupling_size_MHz": 6.82, "highest_NQR_line_MHz": 3.41}}}, "ground_state": {"method": "r²SCAN", "program": "dft", "energy_above_hull_meV_per_atom": 82, "magnetic_order": "none"}, "notes_on_the_results": {"notes": ["By Löwdin's projections, Ga's p orbital along the axis of Vzz holds 1.07 electrons, and the two across it 0.65 each on average. These counts move charge from anions to cations, so they compare only between sites with like neighbours, and to about 0.03 electron. In our tests such counts followed large changes of a gradient, but not always those of about 10%."]}, "run_times": {"this_property": ["r²SCAN single point with electric field gradients (8 atoms, 4,375 k-points): 14 s on 16 vCPUs (AMD EPYC).", "r²SCAN single point with electric field gradients (8 atoms, 1,805 k-points): 21 s on 4 vCPUs (AMD EPYC).", "r²SCAN single point (8 atoms, 900 k-points): 17 s on 4 vCPUs (AMD EPYC).", "Together these used 6.3 vCPU-minutes."]}}